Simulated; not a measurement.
{"formula": "Ti20Al3Si9", "space_group": "Pm", "property": "magnetic ground state among collinear orders", "method": {"name": "r²SCAN", "program": "dft", "known_error": "On metals with no moment on V to Ni or in an f shell in our tests, it told rightly whether a magnet has a net moment or is an antiferromagnet in 4 of 7, gave moments to 7 of 18 that have no magnetic order, and made weak magnets' moments several times too large. Its competing phases and elements may have used any of our builds. Put on one zero, their energies agreed within 0.13 meV per atom in nine of ten, but about one magnetic run in fifty ended in another state."}, "notes": ["The moments are spins alone, and a site's is that within a sphere whose radius is about 0.4 of its atom's shortest bond.", "A label such as Ti7 counts that element's sites, in the structure's order."], "caution": "Some of these results are doubtful; see the notes after them.", "structure": {"cell": {"a": 7.498, "b": 5.159, "c": 13.017, "beta": 89.97}, "sites": [["Ti", "1a", 0, 0, 0], ["Ti", "1a", 0.0048, 0, 0.2482], ["Ti", "1a", 0.1407, 0, 0.6188], ["Ti", "1a", 0.5048, 0, 0.4942], ["Ti", "1a", 0.5074, 0, 0.7472], ["Ti", "1a", 0.6391, 0, 0.1222], ["Ti", "1b", 0.1249, 0.5, 0.1214], ["Ti", "1b", 0.2555, 0.5, 0.4949], ["Ti", "1b", 0.2577, 0.5, 0.7431], ["Ti", "1b", 0.6249, 0.5, 0.6212], ["Ti", "1b", 0.7568, 0.5, 0.2475], ["Ti", "1b", 0.7555, 0.5, 0.9961], ["Ti", "2c", 0.3851, 0.2525, 0.2912], ["Ti", "2c", 0.3872, 0.2551, 0.9549], ["Ti", "2c", 0.8771, 0.2553, 0.7907], ["Ti", "2c", 0.8845, 0.2527, 0.4515], ["Al", "1a", 0.1827, 0, 0.8194], ["Al", "1a", 0.2772, 0, 0.1223], ["Al", "1a", 0.7789, 0, 0.6206], ["Si", "1a", 0.1862, 0, 0.4248], ["Si", "1a", 0.6865, 0, 0.3171], ["Si", "1a", 0.6858, 0, 0.9268], ["Si", "1b", 0.0795, 0.5, 0.3155], ["Si", "1b", 0.08, 0.5, 0.9251], ["Si", "1b", 0.4875, 0.5, 0.123], ["Si", "1b", 0.5742, 0.5, 0.8152], ["Si", "1b", 0.5789, 0.5, 0.4273], ["Si", "1b", 0.9861, 0.5, 0.6212]], "relaxed_in": "r²SCAN", "starting_structure": "a calculated one from the Materials Project"}, "values": {"magnetic_order": "antiferromagnetic", "kind_of_order_is_decided_in_this_method": true, "net_moment_μB_per_formula_unit": 0.0, "site_moments_μB": {"Ti7": [0.07, -0.07], "Ti8": [0.04, -0.04], "Ti10": [0.08, -0.08], "Ti11": [0.04, -0.04], "Ti13": [0.24, -0.24], "Ti14": [0.32, -0.32], "Ti15": [0.33, -0.33], "Ti16": [0.25, -0.25]}, "list_of_orders": [{"order": "spins opposed in none of the Ti15–Ti15 pairs at 2.54 Å, none of the Ti13–Ti13 pairs at 2.57 Å, all at 2.60 Å, none of the Ti14–Ti15 pairs at 4.25 Å, none of the Ti13–Ti16 pairs at 4.29 Å and none of the Ti13–Ti14 pairs at 4.37 Å", "energy_meV_per_magnetic_atom": -8.5}, {"order": "the ground state's order (spins opposed in none of the Ti15–Ti15 pairs at 2.54 Å, none of the Ti13–Ti13 pairs at 2.57 Å, all at 2.60 Å, all of the Ti14–Ti15 pairs at 4.25 Å, none of the Ti13–Ti16 pairs at 4.29 Å and none of the Ti13–Ti14 pairs at 4.37 Å)", "energy_meV_per_magnetic_atom": -8.3}, {"order": "spins opposed in none of the Ti15–Ti15 pairs at 2.54 Å, none of the Ti13–Ti13 pairs at 2.57 Å, all at 2.60 Å, all of the Ti14–Ti15 pairs at 4.25 Å, half of the Ti13–Ti16 pairs at 4.29 Å and all of the Ti13–Ti14 pairs at 4.37 Å", "energy_meV_per_magnetic_atom": -7.7}, {"order": "spins opposed in all of the Ti15–Ti15 pairs at 2.54 Å, all of the Ti13–Ti13 pairs at 2.57 Å, none at 2.60 Å, none of the Ti14–Ti15 pairs at 4.25 Å, none of the Ti13–Ti16 pairs at 4.29 Å and none of the Ti13–Ti14 pairs at 4.37 Å", "energy_meV_per_magnetic_atom": -2.9}, {"order": "parallel spins (0.4 μB on only half of the Ti)", "energy_meV_per_magnetic_atom": 0}]}, "ground_state": {"method": "r²SCAN", "program": "dft", "energy_above_hull_meV_per_atom": 21}, "notes_on_the_results": {"notes": ["By their coarse meshes of k-points, the list's energies can be several meV off.", "Spins are parallel out to 2.55 Å, and opposed in all of the Ti13–Ti13 pairs at 2.60 Å and in all of the Ti16–Ti16 pairs at 2.61 Å. DFT often gives a metal weak moments that the real one lacks, so this one's may not be real.", "This is the lowest state found from 35 collinear starts. The list's distances and energies, per magnetic atom, are from rougher runs with fewer k-points, on the structure relaxed from parallel spins. With the two compared states relaxed and with the full k-points, this state lies 8.9 meV per magnetic atom below the state without moments. The order that is lowest in the list has no final run to set against this one, so the pattern of the opposed spins is in doubt. The list leaves out further states, from −7.7 up. The atoms that count as magnetic here are 2/5 of the Ti."]}}